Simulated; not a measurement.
{"formula": "Na2PbI4", "space_group": "Cmmm", "property": "refractive index and optical absorption", "method": {"name": "r²SCAN with spin–orbit coupling, by independent particles, with the shift that would give HSE06's gap without the coupling, and without excitons, local fields or phonons", "program": "dft", "known_error": "In our tests it missed 15 measured gaps of compounds of Tl, Pb or Bi by 0.4 eV on average, mostly too low, and eight refractive indices were 4% too high."}, "notes": ["Each transition is smeared by 0.1 eV, which limits how well an onset is placed.", "In our tests on five halides of Tl or Pb, HSE06's gap with the coupling was 0.4 to 1.0 eV narrower than the measured one.", "The remaining notes are on the crystal's structure and ground state.", "Without spin–orbit coupling, the gap in r²SCAN+rVV10 of a halide of Tl or Pb is typically about 10% too narrow.", "With spin–orbit coupling a gap in r²SCAN+rVV10 is usually too narrow, so it needn't be nearer the real one than the gap without."], "values": {"refractive_index_at_long_wavelengths": 2.18, "electronic_permittivity": 4.75, "refractive_index_at_589_nm": 2.35, "refractive_index_at_589_nm_by_polarisation": {"along a": 2.33, "along b": 2.33, "along c": 2.39}, "birefringence_at_long_wavelengths": 0.031, "birefringence_at_589_nm": 0.061, "abbe_number": 7.9, "onset_of_direct_absorption_at_1_per_μm_eV": 3.04, "onset_above_band_gap_eV": 0.13, "onset_of_direct_absorption_at_10_per_μm_eV": 3.14, "direct_absorption_at_589_nm_per_μm": 0, "efficiency_of_an_ideal_solar_cell_0.5_μm_thick_by_direct_absorption_percent": 4.0}, "structure": {"cell": {"a": 8.981, "b": 12.824, "c": 4.543}, "sites": [["Na", "4e", 0.25, 0.25, 0], ["Pb", "2c", 0.5, 0, 0.5], ["I", "4g", 0.2434, 0, 0], ["I", "4j", 0, 0.2481, 0.5]], "relaxed_in": "r²SCAN+rVV10", "starting_structure": "a calculated one from the Alexandria database"}, "ground_state": {"method": "r²SCAN+rVV10", "program": "dft", "energy_above_hull_meV_per_atom": 2, "magnetic_order": "none"}, "notes_on_the_results": {"notes": ["Every transition is moved up by 0.34 eV, which without the coupling would make the least direct gap 3.74 eV, as in HSE06. The coupling narrows r²SCAN's least direct gap by 0.70 eV, to 2.70 eV, which the shift makes 3.04 eV. It narrows r²SCAN's band gap by 0.66 eV, and the same change turns the 3.57 eV in HSE06 into 2.90 eV.", "All polarisations reach 1 per μm together, at 3.04 eV.", "Up to 10 eV, the mean ε₂, smoothed by 0.1 eV, has peaks of 5.0 at 3.9 eV, 5.3 at 5.0 eV and 5.5 at 7.6 eV.", "Sunlight (AM1.5G) offers 2.4 mA/cm² above the band gap of 2.90 eV, of which a film 500 nm thick on a mirror, with no reflection at its front, absorbs 1.7 by direct transitions. With only the radiative loss of a perfect absorber with that gap, a film's efficiency would be 4.0%.", "Without the coupling, by the same functional and shift, absorption would reach 1 per μm at 3.74 eV, which is 0.17 eV above its band gap of 3.57 eV; the spread between polarisations would be 0.26 eV; the index at 589 nm would be 2.24; the Abbe number would be 13.3; a film's efficiency would be 0.4%."]}, "run_times": {"this_property": ["r²SCAN single point, 2 runs (7 atoms): 7 s (32 k-points) and 9 s (144 k-points) on 4 vCPUs (Intel Xeon).", "r²SCAN single point with band energies, 2 runs (7 atoms, 32 k-points): 7 s (bands at 25 k-points) and 9 s (bands at 64 k-points) on 4 vCPUs (AMD EPYC).", "HSE06 single point with band energies (7 atoms, 36 k-points, bands at 7 k-points): 23 s on 16 vCPUs (AMD EPYC).", "r²SCAN+SOC single point with band energies (7 atoms, 32 k-points, with a search for the band edges over many further k-points): 8 s on 16 vCPUs (AMD EPYC).", "r²SCAN+SOC single point with independent-particle optics (7 atoms, 147 k-points, 3,969-point k-mesh for the optics, 190 bands): 4.9 min on 16 vCPUs (AMD EPYC).", "r²SCAN single point with independent-particle optics (7 atoms, 147 k-points, 3,969-point k-mesh for the optics, 95 bands): 45 s on 16 vCPUs (AMD EPYC).", "r²SCAN single point with independent-particle optics (7 atoms, 72 k-points, 36-point k-mesh for the optics, 95 bands, k·p interpolation between the k-points): 74 s on 4 vCPUs (Intel Xeon).", "Together these used 1.8 vCPU-hours."]}}